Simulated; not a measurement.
{"formula": "Cs2HgCl4", "space_group": "Pnma", "property": "the elastic constants, and the bulk, shear and Young's moduli", "method": {"name": "small strains, starting from the crystal as relaxed in rVV10", "program": "VASP 6.6.1", "run_in": "rVV10", "as_run": ["VASP strained the relaxed crystal, in rVV10."], "by_quantity": ["elastic constant C₁₁, elastic constant C₁₂, elastic constant C₁₃, elastic constant C₃₃, elastic constant C₄₄, elastic constant C₆₆: rVV10; from a calculation that gave no moduli"], "in_general": "The cell is strained slightly along each independent direction, its atoms are relaxed, and the elastic constants are read from the stresses, in the ground state's own method and magnetic order. The moduli are Hill's means for a dense polycrystal at 0 K. They say how a perfect crystal gives at first, and nothing of when it yields or breaks. Our DFT code, VASP or ABINIT gives the forces and stresses, and our own scripts fit the constants to them. Outside our DFT code they also relax the atoms, and they correct VASP's stress for its cutoff."}, "notes": ["VASP strained the relaxed crystal, in rVV10."], "caution": "Some of these results are doubtful; see the notes after them.", "structure": {"cell": {"a": 9.914, "b": 7.452, "c": 13.144}, "sites": [["Cs", "4c", 0.0212, 0.25, 0.1692], ["Cs", "4c", 0.3845, 0.25, 0.9147], ["Hg", "4c", 0.2876, 0.25, 0.5792], ["Cl", "4c", 0.0386, 0.25, 0.8996], ["Cl", "4c", 0.1796, 0.25, 0.401], ["Cl", "8d", 0.1687, 0.5209, 0.6548]], "relaxed_in": "rVV10", "starting_structure": "a calculated one from the Materials Project"}, "values": {"bulk_modulus_in_GPa": null, "shear_modulus_in_GPa": null, "Young's_modulus_in_GPa": null}, "notes_on_the_results": {"notes": ["Elastic constants in GPa (atoms relaxed under strains of about 1%, x along a and y in the plane of a and b): C₁₁ = 38.3, C₁₂ = 10.7, C₁₃ = 8.4, C₂₂ = 22.9, C₂₃ = 9.9, C₃₃ = 16.1, C₄₄ = 0.1, C₅₅ = 4.8, C₆₆ = 0.4.", "Hill's mean would give a bulk modulus of 14.2 GPa and a shear modulus of 2.3 GPa. Those may be far off, and don't count as results, since the strain ε₄ costs too little to tell whether the crystal is mechanically stable."]}, "run_times": {"this_calculation": ["The learned potential PET-OMat, finite-difference Hessian to precondition DFT's relaxation, 7 runs (28 atoms): 13 to 15 s each on 4 vCPUs (AMD EPYC), summing to 1.7 min.", "VASP, rVV10 relaxation in a fixed cell for the elastic constants, 7 runs (28 atoms, 24 k-points): from 8.5 min (2 steps) to 29 min (3 steps) on 32 vCPUs, summing to 2.5 h.", "Together these used 79 vCPU-hours."]}}